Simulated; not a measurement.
{"material": "amorphous Ta₅₂Ga₂₆Zn₂₂ oxide", "nominal_atomic_percent": {"Ga": 8.93, "O": 65.64, "Ta": 17.87, "Zn": 7.56}, "how_its_cells_were_made": "The learned potential PET-MAD-S 1.6 cooled 6 melts of about 97 atoms (starting temperature 3700 to 4300 K) at 82 to 95 K/ps, with its pressure corrected to DFT's, to 45% of their starting temperature, and then to 300 K in a few ps. VASP, in r²SCAN+rVV10 without spin, then relaxed each glass's atoms and volume at 0 K. Springs kept the hot anions from pairing. So fast a quench leaves more disorder than a real glass has, and the composition may really crystallise or unmix.", "cell": "Number 2 of 6. One cell's values scatter about the glass's.", "atoms_in_the_cell": {"Ga": 8, "O": 65, "Ta": 18, "Zn": 8}, "structure": {"method": "A learned potential's quench, last relaxed in r²SCAN+rVV10 by our DFT code.", "cubic_cell_side_angstrom": 10.668, "positions_angstrom": {"Ga": [[4.92, 9.07, 5.59], [2.95, 3.99, 7.49], [9.04, 9.57, 0.94], [6.92, 6.45, 6.26], [4.6, 6.9, 7.99], [5.78, 1.75, 1.03], [10.56, 7.19, 0.07], [5.74, 4.24, 8.55]], "O": [[6.13, 4.27, 10.34], [7.42, 1.26, 5.88], [0.07, 8.45, 7.91], [1.84, 1.27, 1.64], [3.57, 4.58, 1.16], [8.05, 10.41, 2.2], [4.49, 0.13, 5.97], [4.0, 2.03, 0.33], [1.01, 3.72, 2.76], [8.25, 8.02, 6.8], [7.03, 2.91, 7.69], [8.63, 9.43, 9.78], [3.37, 5.21, 5.77], [9.35, 3.69, 9.72], [9.29, 10.44, 7.44], [5.92, 9.55, 0.53], [3.18, 10.09, 0.22], [5.99, 3.25, 2.04], [0.38, 6.3, 6.23], [9.43, 9.89, 4.81], [8.28, 3.26, 4.34], [9.42, 7.83, 1.58], [2.58, 10.51, 3.9], [1.48, 3.5, 0.08], [3.87, 5.19, 8.65], [6.27, 4.65, 5.64], [9.63, 6.33, 9.21], [5.54, 7.71, 6.58], [3.54, 3.04, 3.39], [6.53, 9.53, 4.65], [5.17, 2.37, 5.19], [1.47, 6.37, 9.72], [1.76, 10.34, 8.8], [6.27, 5.94, 8.03], [0.54, 8.83, 10.39], [1.25, 8.64, 5.09], [4.44, 8.98, 2.56], [9.85, 2.89, 6.5], [2.17, 2.93, 6.11], [5.04, 5.39, 3.35], [2.34, 2.16, 8.53], [7.71, 6.73, 4.55], [7.44, 5.48, 1.67], [3.67, 8.02, 4.76], [10.51, 1.5, 3.69], [7.1, 1.36, 10.49], [4.97, 6.68, 0.62], [1.06, 4.23, 8.04], [6.92, 7.92, 2.39], [8.97, 2.95, 1.57], [9.67, 5.27, 3.31], [4.04, 8.1, 9.33], [2.0, 6.66, 3.63], [0.77, 9.38, 2.71], [8.57, 5.29, 6.74], [10.61, 5.54, 0.87], [5.4, 0.72, 2.57], [4.76, 0.67, 8.65], [4.64, 3.04, 7.58], [0.89, 0.56, 6.11], [10.17, 0.31, 0.32], [2.85, 7.4, 7.24], [2.6, 7.86, 1.39], [6.62, 10.32, 7.55], [10.52, 1.45, 8.78]], "Ta": [[0.83, 2.13, 7.14], [4.62, 4.2, 4.73], [4.32, 8.5, 0.54], [2.03, 7.01, 5.61], [0.52, 10.52, 4.36], [10.41, 10.21, 9.02], [2.6, 8.6, 3.19], [3.23, 0.9, 9.59], [5.63, 1.4, 6.89], [8.3, 6.68, 2.82], [6.4, 9.73, 2.7], [0.36, 4.59, 9.77], [8.1, 3.52, 6.22], [9.7, 6.97, 7.42], [8.04, 10.08, 6.16], [5.45, 4.94, 1.49], [2.47, 2.94, 1.74], [9.76, 3.24, 3.16]], "Zn": [[1.29, 10.21, 1.01], [2.02, 8.28, 8.84], [9.03, 1.84, 10.51], [4.03, 1.12, 4.02], [0.82, 5.69, 2.56], [3.16, 5.8, 10.39], [8.01, 4.31, 0.21], [6.85, 10.31, 9.52]]}}, "density": {"method": "The volume that VASP's r²SCAN+rVV10 gave after the learned potential's quench.", "known_error": "It was 4% from the measured density (root mean square) in 45 oxide glasses and dense films.", "g_per_cm3": 7.35}, "thermal_conductivity": {"method": "Calculated by the harmonic theory of Allen and Feldman, in r²SCAN+rVV10 without spin, by our plane-wave PAW DFT code. That relaxed the cell's atoms again at its volume, to 0.003 eV/Å, and found its force constants by perturbation theory, at 500 eV and Γ. They were interpolated to 4×4×4 wavevectors, with the long-ranged forces of the Born charges. A mode's diffusivity sums its couplings to the others by the heat flux, and we gave that sum's delta function a Gaussian's standard deviation of 1.1 meV, which is four spacings of the lower half of the modes. The modes have Bose–Einstein statistics, and the structure is frozen at every temperature. Anharmonicity, the long free paths of sound waves, any electrons' heat and a film's interfaces are left out.", "known_error": "It usually reads low, and it failed its check on films. For about 55 bulk oxide glasses at room temperature, it gave a median 0.8 of the measured value, and 0.65 to 1.1 for eight in ten. About a quarter of those were measured as diffusivities, which we multiplied by our own heat capacities. For 19 oxide and nitride films the median was 0.8 too, but that range was 0.5 to 1.6, and it predicted the changes between one laboratory's films no better than assuming none. In–Zn and In–Ga–Zn oxides read 0.45 to 0.75, and no oxide of Hf or Zr could be checked. Other temperatures are nearly unchecked, and the cold values can be much lower still, as Si₃N₄'s was at 100 K.", "at_300_k_w_per_m_k": 0.795, "along_x_y_and_z_at_300_k_w_per_m_k": [0.814, 0.818, 0.751], "by_temperature_w_per_m_k": {"100 K": 0.405, "150 K": 0.553, "200 K": 0.661, "250 K": 0.738, "300 K": 0.795, "400 K": 0.867, "500 K": 0.908, "600 K": 0.933}}, "dielectric_response": {"method": "Perturbation theory in r²SCAN+rVV10 by our DFT code, on a shifted 2×2×2 mesh, with the ions' part from the harmonic modes at Γ. One soft mode can dominate that part in a cell.", "known_error": "These weren't themselves checked against measurements. In 356 oxide cells both constants were a median 2% above those of a method in VASP, whose static constant erred by about 25% against measured oxides. That one was 1.6 to 1.8 times too high for five of nine films with much La or Zr, and only 0.4 to 0.6 of the four highest measured constants, those of Nb₂O₅, SrTa₂O₆, LaLuO₃ and a bismuth borate.", "electronic_dielectric_constant": 4.37, "static_dielectric_constant": 20.5, "mean_born_charges_e": {"Ga": 3.27, "O": -2.4, "Ta": 6.17, "Zn": 2.34}}, "run_times": ["r²SCAN+rVV10 relaxation, perturbation theory with a field and Allen–Feldman sums in our DFT code (99 atoms): 519 s on 16 vCPUs (AMD EPYC)."]}